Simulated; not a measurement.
{"formula": "Fe2HfAl", "space_group": "Fm-3m", "property": "relaxed structure and formation energy", "method": {"name": "r²SCAN", "program": "dft", "known_error": "On magnetic metals in our tests, it missed measured formation enthalpies by 0.08 eV per atom and volumes by 2% on average. Its competing phases and elements may have used any of our builds. Put on one zero, their energies agreed within 0.13 meV per atom in nine of ten, but about one magnetic run in fifty ended in another state."}, "notes": ["A learned potential took the relaxation's first steps, and DFT finished it. No distortion of lower symmetry was looked for, except any that an order of spins or orbitals brings, so the crystal may be unstable against one.", "The values with spin–orbit coupling rest on a further run, with no atom moved and the spins started along c. All the others leave it out.", "The hull is built from a list of measured and predicted phases of these elements, in the same method. Most of those were relaxed by a learned potential and then loosely by DFT, which in a few left the potential's cell as it was.", "In our tests the cohesive energies of 22 transition metals missed by 0.4 eV per atom on average, and a compound carries its elements' errors in proportion.", "The states at the Fermi level are averaged over about 0.1 eV.", "The formation energy is relative to ferromagnetic bcc Fe, hcp Hf and fcc Al.", "Our list of phases has no other structure of this formula, so none was compared.", "The relaxed crystal is itself among the listed phases, one from the Materials Project.", "r²SCAN puts the magnetic metals Cr, Fe and Co too low in energy beside many of their compounds, so one that has been made can seem unstable, most of all where that element is among its competing phases. In our tests, the formation energies of CoSb, Co₂P, Zr₂Co, HfCo₂, FeGe, FeSi and Cr₃Si lay about 0.1 to 0.2 eV per atom above measured ones, but those of Pt's alloys with Cr or Fe (CrPt₃, FePt, FePt₃ and Fe₃Pt) lay about as far below.", "r²SCAN can give a metal moments that are too large, or that the real one lacks, and can choose the wrong order."], "caution": "Some of these results are doubtful; see the notes after them.", "values": {"formation_energy_eV_per_atom": -0.172, "energy_above_hull_meV_per_atom": 156, "cohesive_energy_eV_per_atom": 4.99, "band_gap_eV": 0.0, "states_at_fermi_level_per_eV_per_atom": 0.9, "unenhanced_sommerfeld_coefficient_mJ_per_K2_per_mol_of_atoms": 2.13, "density_g_per_cm3": 9.16, "volume_Å3_per_atom": 14.38, "magnetic_order": "antiferromagnetic", "kind_of_order_is_decided_in_this_method": true, "net_moment_μB_per_formula_unit": 0.0, "formation_energy_with_spin_orbit_eV_per_atom": -0.178, "band_gap_with_spin_orbit_eV": 0.0, "states_at_fermi_level_with_spin_orbit_per_eV_per_atom": 0.91, "dimensions_of_bonding": 3, "is_polar": false, "nearest_neighbours_Å": {"Fe–Al": 2.65, "Fe–Hf": 2.65}, "neighbours": {"Fe": "4 Al at 2.65 Å, 4 Hf at 2.65 Å and 6 Fe at 3.06 Å", "Hf": "8 Fe at 2.65 Å and 6 Al at 3.06 Å", "Al": "8 Fe at 2.65 Å and 6 Hf at 3.06 Å"}, "lowest_mixture_of_other_formulas": [{"formula": "Hf2Fe3Al", "space_group": "P6_3/mmc", "share_of_atoms": 0.692, "formation_energy_eV_per_atom": -0.335, "structure_is_by_analogy": true}, {"formula": "HfFe6Al6", "space_group": "Immm", "share_of_atoms": 0.25, "formation_energy_eV_per_atom": -0.33, "structure_is_from": "the Materials Project"}, {"formula": "Fe2Al", "space_group": "P-3m1", "share_of_atoms": 0.058, "formation_energy_eV_per_atom": -0.227, "structure_is_from": "Alexandria"}], "energy_above_that_mixture_meV_per_atom": 156}, "structure": {"cell": {"a": 6.128}, "sites": [["Fe", "8c", 0.25, 0.25, 0.25], ["Hf", "4a", 0, 0, 0], ["Al", "4b", 0.5, 0.5, 0.5]], "relaxed_in": "r²SCAN", "before_relaxation": {"source": "a calculated one from the Alexandria database", "space_group": "Fm-3m", "cell": {"a": 6.017}, "sites": [["Fe", "8c", 0.25, 0.25, 0.25], ["Hf", "4a", 0, 0, 0], ["Al", "4b", 0.5, 0.5, 0.5]]}}, "notes_on_the_results": {"notes": ["In its magnetic order, a distortion strains the crystal by up to 1.9%, which is averaged out in the structure that is given."]}, "run_times": {"relaxation_and_ground_state": ["The learned potential PET-OMat, first guess at the structure, which DFT may not use (4 atoms): 9 s on 4 vCPUs (AMD EPYC).", "r²SCAN single point, 5 runs (spin-polarised): from 4 s (4 atoms, 8×8×8 k-mesh, light settings) to 27 s (8 atoms, 256 k-points, light settings) on 4 vCPUs, summing to 70 s.", "r²SCAN relaxation, 3 runs (4 atoms, 9×9×9 k-mesh, spin-polarised): from 6 s to 12 s (both of those: 4 steps) on 4 vCPUs, summing to 26 s.", "r²SCAN relaxation, 4 runs (spin-polarised): from 8 s (4 atoms, 16×16×16 k-mesh, 4 steps) to 17 s (8 atoms, 392 k-points, 7 steps) on 16 vCPUs, summing to 46 s.", "r²SCAN single point, 18 runs: from 4 s (4 atoms, 9×9×9 k-mesh, light settings) to 20 s (8 atoms, 432 k-points, spin-polarised, light settings) on 4 vCPUs, summing to 3.1 min.", "r²SCAN single point with band energies (8 atoms, 768 k-points, bands at 186 k-points, spin-polarised): 19 s on 16 vCPUs (Intel Xeon).", "r²SCAN single point with density of states (8 atoms, 245 k-points, 1,960-point k-mesh for the density of states, spin-polarised): 16 s on 16 vCPUs (Intel Xeon).", "r²SCAN+SOC single point with density of states (8 atoms, 245 k-points, 1,960-point k-mesh for the density of states): 37 s on 16 vCPUs (Intel Xeon).", "Together these used 51 vCPU-minutes."]}}